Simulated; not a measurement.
{"film": "amorphous In–Ga–Zn oxide (In:Ga:Zn = 1:1:4)", "defect": "an added H₂ molecule", "series": "H₂ molecules in amorphous In–Ga–Zn oxide (In:Ga:Zn = 1:1:4), from site to site", "method": "Plane-wave PAW DFT in our DFT code, at the one k-point (¼, ¼, ¼) and at the film's own fixed lattice. r²SCAN found the structures, with the middle of a smooth cutoff at 330 eV in the searches and then at 540 eV. HSE06, DD-PBE0 and HISS are single points at those structures, at 510 eV. DD-PBE0 has 1/ε∞ = 0.272 of exact exchange, by the film's calculated ε∞, and HISS is a double range-separated hybrid. An even number of electrons was relaxed without spin, and then tested for a lower magnetic state in r²SCAN, but in the hybrids only at saddles with a narrow gap. \"HSE06, relaxed\" is no single point, but has each structure converged again in HSE06. At each charge DFT relaxed starting structures about the site, and for a full shell that stayed there a learned potential proposed more. The lowest form at the site was taken, which needn't be the lowest in the cell. Where hops were searched, it then settled, step by step, into any lower minimum that it reaches with its electrons kept, either over less than 0.2 eV or, if that minimum is no hop away, by a way no higher than its lowest hop. Values are for the settled form unless they say otherwise. Only intact H₂ was searched, and a split pair may lie lower. Its turning is treated as a harmonic vibration, which is crude in a wide void. A formation energy has the Fermi level at the conduction edge, counts O from ½O₂ and H from ½H₂ at rest, and has Kumagai and Oba's correction for a charge's images. A level (q/q′) is the Fermi level at which those charges tie. Levels are counted from the same method's conduction edge in the perfect cell, with its atoms at rest, so a negative one is in the gap and a positive one in the band. That edge is at Γ, from a 2×2×2 mesh. Electrons that spread over more than a quarter of the atoms are the band's, and give no value. Atoms' shares and charges, lengths and harmonic wavenumbers are r²SCAN's. A free energy adds the ideal gas and three modes for each atom that comes or goes, and no other change in the film's vibrations or edges. To see whether the glass itself had relaxed, each full shell's form was undone, with any missing O put back in the best of up to 25 holes. A form one hop away wasn't, and may include such a gain. It's the end of one of the lowest few hops, and others may end lower. In, Ga and Zn count as bonded to O within 2.65, 2.35 and 2.5 Å, and to H within 2.45, 2.2 and 2.25. A bond to O is broken or made if it passes that by 0.15 Å on both sides. Coordinates are in Å from the O, the vacant site, the H or the middle of two H.", "film's_making": "The film is modelled by 6 cubic, periodic and stoichiometric cells of 156 atoms, with no surface and no hydrogen of their own. A learned potential cooled each from a melt, at 10 K/ps from 1,900 to 700 K, at no pressure. 2 more of this film's cells were dropped for beginning to crystallise. r²SCAN relaxed the cells to zero pressure, though a cube keeps a shear stress of about 1 GPa, and aged them: it put a vacancy (neutral, and +2) or a proton at each O, or a hydride beside each metal atom, relaxed, undid that and relaxed again, and kept any form that was over 0.04 eV lower with no O–O or metal–metal bond. A wider search can still find lower ones. A sputtered or ALD film isn't made so, and its structure may differ.", "known_errors": "At 34 sites r²SCAN's search was repeated with twice the effort and another seed. Of their 60 forms, 49 kept their energy within 0.05 eV. Seven came out lower, by up to 0.4 eV (about 30% of r²SCAN's gap), and four higher, by up to 0.75. Forms in five compositions were relaxed again in cells eight times as large, in r²SCAN at the lower cutoff and with no new search. Some bare vacancies then gave their electrons to the band, and fell by 0.4 to 1.5 eV (30% of r²SCAN's gap or more), so the small cell can hold forms that a film wouldn't. They were all three neutral ones whose filled level lay within 0.3 eV of the conduction edge, three of 13 from there to 0.7, and seven of nine at +1 within 0.6, but none of 13 deeper forms. With electrons kept at the defect, 39 levels moved by 0.05 eV (root mean square; 4% of that gap), and 81 formation energies by 0.06, but 20 others, in which more than five atoms move over 0.5 Å, by 0.18 (15%). At the same structures, 16 r²SCAN levels differed in VASP by 0.04 eV, and 40 formation energies by 0.07 (root mean squares; 3 and 5% of the gap). From each method's conduction edge, 29 levels lay on average 0.57 eV higher in r²SCAN than in the RPA with G₀W₀'s edge, and 0.40 higher in HSE06 (19 and 14% of G₀W₀'s gap). DD-PBE0's and HISS's differed from the RPA's by 2 and 5% of it (root mean squares), though their gaps are 17% wider.", "lab_check": "We found no measured energy of H₂ in such a film, so that is unchecked. In crystalline ZnO, r²SCAN's harmonic H–H stretch was 1.4% under the one that measured lines imply.", "cell": {"atoms": "In12 Ga12 Zn48 O84", "side_Å": 12.52, "film's_density_g/cm³": 5.7}, "site": "cell 4, site 113, an O that was chosen beside its cell's widest void", "cell's_gap_eV": {"r²SCAN": 1.25, "HSE06": 2.41, "DD-PBE0": 3.32, "HISS": 3.31, "HSE06, relaxed": 2.46}, "charges": [{"charge": "0", "starting_structures": "33, of which 5 went to another place or bonding", "hydrogen_is": "H₂", "hydrogen": [{"nearest_O_Å": 2.472, "its_metals": "Zn at 2.14 Å (4 O)", "other_H_Å": 0.755, "Bader_charge_e": -0.12}, {"nearest_O_Å": 2.132, "other_H_Å": 0.755, "Bader_charge_e": 0.11}], "from_the_chosen_site_Å": 3.05, "film's_change": {"furthest_move": "Zn by 0.63 Å", "move_over_0.5_Å": "1 Zn", "bonds_broken": "1 Zn–O", "bonds_made": "1 Zn–O"}, "atoms_within_3.5_Å_xyz": "H -0.14 0.16 0.31; H 0.14 -0.16 -0.31; Zn 1.58 0.28 1.57; O 0.25 -1.12 -2.21; O -2.10 0.69 -1.42; Zn -1.52 2.14 -0.26; O 2.37 -1.26 0.60; O 0.03 0.10 2.78; Ga -2.91 -0.61 -0.41; O -2.41 -1.41 1.21; Zn -0.95 -2.68 1.11; O 2.66 1.53 0.50; O -2.18 1.75 1.50; O 0.12 3.24 -0.35; O 0.08 -3.40 -0.31", "H's_wavenumbers_cm⁻¹": [4158, 692, 546, 464, 381, 198], "formation_energy_eV": {"r²SCAN": 0.11, "HSE06": 0.25, "DD-PBE0": 0.25, "HISS": 0.24, "HSE06, relaxed": 0.26}, "a_lower_form_one_hop_away": {"hop": "from H₂ to one H on metal and a hydroxyl", "barrier_in_r²SCAN_eV": 0.24, "formation_energy_eV": {"r²SCAN": -0.09, "HSE06": 0.0, "DD-PBE0": 0.0, "HISS": 0.01, "HSE06, relaxed": 0.0}}, "to_add_for_a_free_energy_eV": {"for its H, against 0.05 bar of H₂": {"100 °C": 0.6, "250 °C": 0.81, "400 °C": 1.01}}}], "note_on_the_runs": "A run of rough relaxations has up to four, with the time of all and the steps of the longest.", "run_times": ["rough r²SCAN relaxations of a search, in our DFT code, 11 runs (156 to 158 atoms): 36 to 698 s each on 8 vCPUs (AMD EPYC).", "relaxations with a learned potential, and not DFT (158 atoms): 6 s on one shared H100.", "r²SCAN relaxation and single point, in our DFT code, 2 runs (156 to 158 atoms): 223 to 252 s each on 8 vCPUs (AMD EPYC).", "single points in HSE06, DD-PBE0, HISS, with the search for lower states, in our DFT code, 2 runs (156 to 158 atoms): 35 to 49 s each on one H200.", "HSE06 relaxation and single point, in our DFT code, 2 runs (156 to 158 atoms): 25 to 28 s each on one H200.", "r²SCAN force constants by finite differences, in our DFT code (158 atoms): 402 s on 8 vCPUs (AMD EPYC).", "the molecule H₂ in each method, in our DFT code (2 atoms): 51 s on one H200.", "rough r²SCAN relaxations of a search, in our DFT code (156 atoms): 9 s on one H200.", "r²SCAN relaxation and single point, in our DFT code (156 atoms): 16 s on one H200.", "single points in r²SCAN, HSE06, DD-PBE0, HISS, with the search for lower states, in our DFT code (156 atoms): 97 s on one H200.", "single points in HSE06, with the search for lower states, in our DFT code (156 atoms): 31 s on one H200."]}